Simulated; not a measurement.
{"formula": "TbRhGe", "space_group": "Pnma", "property": "relaxed structure and formation energy", "method": {"name": "r²SCAN", "program": "our DFT code", "known_error": "On compounds of trivalent lanthanides with 4f in the core in our tests, it missed measured volumes by 1.5% and five formation enthalpies by 0.1 eV per atom on average. Its competing phases and elements may have used one too. Put on one zero, their energies agreed within 0.13 meV per atom in nine of ten, but about one magnetic run in fifty ended in another state."}, "notes": ["A learned potential took the relaxation's first steps, and DFT finished it. No distortion of lower symmetry was looked for, except any that an order of spins or orbitals brings, so the crystal may be unstable against one.", "The hull is built from a list of measured and predicted phases of these elements, in the same method. Most of those were relaxed by a learned potential and then loosely by DFT, which in a few left the potential's cell as it was.", "The states at the Fermi level are averaged over about 0.1 eV.", "The formation energy is relative to hcp Tb (taken without spin, though weak 5d moments would lower it by about 20 meV per atom), fcc Rh and diamond Ge.", "Tb is calculated as trivalent, with its 4f electrons held in the core, so their moment and levels are left out. Its PAW file is pslibrary's, regenerated with an added f projector that was set by agreement with VASP.", "Holding 4f in the core leaves false steps in formation energy from one lanthanide to the next. The energy above the hull mostly cancels these steps. A frozen 4f shell overstates the lanthanides' contraction. In our r²SCAN tests against measured cells, insulators' volumes were typically 2% too large with Pr or Nd and 1 to 2% too small with Dy to Tm, against 0.5% too large with Y, La or Lu."], "values": {"formation_energy_eV_per_atom": -1.058, "energy_above_hull_meV_per_atom": 0, "band_gap_eV": 0.0, "states_at_fermi_level_per_eV_per_atom": 0.42, "unenhanced_sommerfeld_coefficient_mJ_per_K2_per_mol_of_atoms": 1.0, "density_g_per_cm3": 9.87, "volume_Å3_per_atom": 18.75, "magnetic_order_without_4f_moments": "none", "dimensions_of_bonding": 3, "is_polar": false, "nearest_neighbours_Å": {"Rh–Ge": 2.54, "Tb–Rh": 2.99}, "neighbours": {"Tb": "6 Rh at 2.99 to 3.37 Å, 6 Ge at 3.01 to 3.39 Å and 4 Tb (2 at 3.57 and 2 at 3.64 Å)", "Rh": "4 Ge (3 at 2.54 and 1 at 2.64 Å), 6 Tb at 2.99 to 3.37 Å and 2 Rh at 3.22 Å", "Ge": "4 Rh (3 at 2.54 and 1 at 2.64 Å) and 5 Tb (2 at 3.01, 1 at 3.02 and 2 at 3.04 Å) [1 more Tb at 3.39 Å]"}, "shortest_distances_of_other_pairs_Å": {"Ge–Ge": 3.94}, "lowest_mixture_of_other_formulas": [{"formula": "Tb3Rh2Ge3", "space_group": "Cmcm", "share_of_atoms": 0.381, "formation_energy_eV_per_atom": -1.036, "structure_is_by_analogy": true}, {"formula": "Tb4Rh4Ge3", "space_group": "C2/c", "share_of_atoms": 0.349, "formation_energy_eV_per_atom": -1.039, "structure_is_by_analogy": true}, {"formula": "Tb4Rh7Ge6", "space_group": "Im-3m", "share_of_atoms": 0.27, "formation_energy_eV_per_atom": -1.011, "structure_is_by_analogy": true}], "energy_above_that_mixture_meV_per_atom": -28}, "measured": ["The measured magnetic order is antiferromagnetic, down to 1.8 K, by magnetic susceptibility, on a polycrystal (Gupta et al., arXiv:1411.4432, 2014). The calculation holds the 4f electrons of Tb in the core, and so leaves out their moments.", "The measured Néel temperature is 24.3 K, by magnetic susceptibility, on a polycrystal (Gupta et al., arXiv:1411.4432, 2014). The calculation holds the 4f electrons of Tb in the core, and so leaves out their moments.", "The measured Weiss temperature is −18.9 K, from a Curie–Weiss fit, on a polycrystal (Gupta et al., arXiv:1411.4432, 2014). The calculation holds the 4f electrons of Tb in the core, and so leaves out their moments.", "The measured effective moment of the f ion is 10 μB, from a Curie–Weiss fit, on a polycrystal (Gupta et al., arXiv:1411.4432, 2014).", "A real order can be non-collinear, or repeat over a longer distance than any of the few arrangements that are calculated.", "Measured: volume 18.94 Å³/atom (diffraction)."], "structure": {"cell": {"a": 6.953, "b": 4.312, "c": 7.506}, "sites": [["Tb", "4c", 0.0003, 0.25, 0.1957], ["Rh", "4c", 0.3455, 0.25, 0.9309], ["Ge", "4c", 0.2091, 0.25, 0.6032]], "relaxed_in": "r²SCAN", "before_relaxation": {"source": "a calculated one from the Materials Project", "space_group": "Pnma", "cell": {"a": 6.954, "b": 4.318, "c": 7.497}, "sites": [["Tb", "4c", 0.0015, 0.25, 0.1952], ["Rh", "4c", 0.3454, 0.25, 0.9315], ["Ge", "4c", 0.2087, 0.25, 0.6039]]}}, "notes_on_the_results": {"notes": ["Learned potentials relaxed some other structures of this formula and put them higher, and DFT didn't calculate them. The nearest is in space group P-62m, and is estimated to lie about 85 meV per atom higher.", "The relaxed crystal is itself among the listed phases, one from the Materials Project, and the Materials Project or the COD lists a sample in its space group.", "No lower state came from starting with parallel or opposed spins."]}, "run_times": {"relaxation_and_ground_state": ["The learned potential PET-OMat, first guess at the structure, which DFT may not use (12 atoms): 14 s on 4 vCPUs (AMD EPYC).", "Our DFT code, r²SCAN single point, 12 runs: from 7 s (12 atoms, 144 k-points, light settings) to 56 s (24 atoms, 80 k-points, spin-polarised, light settings) on 4 vCPUs, summing to 5.6 min.", "Our DFT code, r²SCAN relaxation (12 atoms, 168 k-points, 5 steps): 9 s on 16 vCPUs (AMD EPYC).", "Our DFT code, r²SCAN single point with band energies (12 atoms, 224 k-points, bands at 198 k-points): 29 s on 4 vCPUs (AMD EPYC 9R45).", "Together these used 28 vCPU-minutes."]}}